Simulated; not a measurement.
{"formula": "Zr5TaRu4", "space_group": "P4/mmm", "property": "electric field gradients and quadrupole couplings", "method": {"name": "r²SCAN", "program": "dft", "known_error": "In our tests on 74 crystals, 83 quadrupole couplings of various elements lay typically 10% from the measured ones, and within 25% four times in five, though small ones can be far off."}, "notes": ["Spin–orbit coupling is left out, which can move the gradients at and beside Ta. In our tests it moved some heavy elements' by next to nothing, and Bi's in Bi₂Se₃ by over half."], "caution": "Some of these results are doubtful; see the notes after them.", "structure": {"cell": {"a": 3.259, "c": 16.88}, "sites": [["Zr", "1a", 0, 0, 0], ["Zr", "2g", 0, 0, 0.194], ["Zr", "2g", 0, 0, 0.387], ["Ta", "1d", 0.5, 0.5, 0.5], ["Ru", "2h", 0.5, 0.5, 0.0966], ["Ru", "2h", 0.5, 0.5, 0.289]], "relaxed_in": "r²SCAN", "starting_structure": "a calculated one from the Alexandria database"}, "values": {"sites": null}, "ground_state": {"method": "r²SCAN", "program": "dft", "energy_above_hull_meV_per_atom": 39, "magnetic_order": "none"}, "notes_on_the_results": {"notes": ["The gradients are for atoms at rest. Vzz is the tensor's principal value of largest size, in 10²¹ V/m², and η its asymmetry. C_Q is the size of eQVzz/h, for ¹⁰¹Ru, which has spin 5/2 and Q = +460 mb (Stone, IAEA, INDC(NDS)-0833, 2021). A site's number counts its element's sites in the structure's order. None is given as a value, since a gradient at Ru didn't settle.", "The gradient at Ru1 didn't settle, since its Vzz of about −0.13 changes by 0.09 on a coarser mesh of k-points.", "At Ru2, Vzz = −0.67 along c and η = 0, so ¹⁰¹Ru has C_Q = 7.41 MHz and its highest NQR line at 2.22 MHz. A coarser mesh of k-points changes it by 11%.", "By Löwdin's projections, Ru2's d orbitals hold 7.43 electrons, and dxy + dx²−y² − (dxz + dyz)/2 − dz² is +0.01, with z along the axis of Vzz. These counts move charge from anions to cations, so they compare only between sites with like neighbours, and to about 0.03 electron. A positive imbalance makes Vzz more positive, but uneven p orbitals, which aren't counted, often outweigh it.", "Vzz at other sites: Zr1 −0.16, Zr2 +0.11, Zr3 −0.20, Ta +20.4. Vzz at Zr3 is unsure, since it changes much with the k-points.", "At another element's site that isn't called unsure, a coarser mesh of k-points may change the gradient by up to a quarter, or by 0.04 × 10²¹ V/m² where it is small."]}, "run_times": {"this_property": ["r²SCAN single point with electric field gradients (10 atoms, 2,352 k-points): 16 s on 16 vCPUs (AMD EPYC).", "r²SCAN single point with electric field gradients (10 atoms, 1,024 k-points): 36 s on 4 vCPUs (AMD EPYC).", "r²SCAN single point (10 atoms, 484 k-points): 27 s on 4 vCPUs (AMD EPYC).", "Together these used 8.5 vCPU-minutes."]}}